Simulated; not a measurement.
{"formula": "Ba4Fe3S6F4", "space_group": "Pnma", "property": "band gap", "method": {"name": "HSE06, without phonons or spin–orbit coupling", "program": "dft", "known_error": "In our tests on 44 magnetic insulators of 3d metals, HSE06 missed the measured gap, mostly an edge of absorption, by 0.7 eV on average, and was usually too wide."}, "notes": ["Whether the gap is direct is judged in the zone of the magnetic cell, which is twice as large as the crystal's primitive cell and folds its bands.", "The remaining notes are on the crystal's structure and ground state.", "r²SCAN can choose the wrong magnetic order, or give one to a crystal that really has none."], "caution": "The crystal's structure or ground state is in some doubt; see the notes after the results.", "structure": {"cell": {"a": 12.307, "b": 19.195, "c": 6.117}, "sites": [["Ba", "8d", 0.0017, 0.0796, 0.2485], ["Ba", "8d", 0.2487, 0.0781, 0.7421], ["Fe", "4c", 0.0594, 0.25, 0.8942], ["Fe", "4c", 0.2039, 0.25, 0.3659], ["Fe", "4c", 0.4082, 0.25, 0.9116], ["S", "4c", 0.0204, 0.25, 0.2604], ["S", "4c", 0.2362, 0.25, 0.7465], ["S", "8d", 0.0109, 0.651, 0.2547], ["S", "8d", 0.2393, 0.648, 0.7388], ["F", "8d", 0.1236, -0.0009, 0.4959], ["F", "8d", 0.1237, 0.0009, 0.9953]], "relaxed_in": "r²SCAN", "starting_structure": "a measured one from the Crystallography Open Database"}, "values": {"band_gap_eV": 2.13, "gap_type": "direct", "least_direct_gap_eV": 2.13}, "ground_state": {"method": "r²SCAN", "program": "dft", "energy_above_hull_meV_per_atom": 1, "band_gap_eV": 0.99, "magnetic_order": "antiferromagnetic"}, "notes_on_the_results": {"notes": ["The remaining notes are on the crystal's structure and ground state.", "The crystal's relaxation moved far from the starting structure.", "An atom of Fe has a shortest bond of 2.35 Å, against 2.51 in the starting structure."]}, "run_times": {"this_property": ["HSE06 single point with band energies (136 atoms, 4 k-points, bands at 1 k-point, spin-polarised): 7.8 min on 32 vCPUs (Intel Xeon)."]}}